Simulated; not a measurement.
{"formula": "K3Sm2DyS6", "space_group": "C2/m", "property": "relaxed structure and formation energy", "method": {"name": "r²SCAN+rVV10", "program": "our DFT code"}, "notes": ["A learned potential took the relaxation's first steps, and DFT finished it. No distortion of lower symmetry was looked for, except any that an order of spins or orbitals brings, so the crystal may be unstable against one.", "The hull is built from a list of measured and predicted phases of these elements, in the same method. Most of those were relaxed by a learned potential and then loosely by DFT, which in a few left the potential's cell as it was.", "A label such as K1 counts that element's sites, in the structure's order.", "The formation energy is relative to bcc K, rhombohedral Sm, hcp Dy (taken without spin, though weak 5d moments would lower that metal by about 20 meV per atom in r²SCAN with 4f frozen) and orthorhombic S₈.", "Our list of phases has no other structure of this formula, so none was compared.", "Sm and Dy are calculated as trivalent, with their 4f electrons held in the core, so those moments and levels are left out. Their PAW files are pslibrary's, regenerated with an added f projector that was set by agreement with VASP.", "Holding 4f in the core leaves false steps in formation energy from one lanthanide to the next. The energy above the hull mostly cancels these steps. A frozen 4f shell overstates the lanthanides' contraction. In our r²SCAN tests against measured cells, insulators' volumes were typically 2% too large with Pr or Nd and 1 to 2% too small with Dy to Tm, against 0.5% too large with Y, La or Lu. Sm's empty 4f level may really lie below the conduction band, and narrow the gap.", "The gap in r²SCAN+rVV10 is usually too narrow, unless a real 4f level lies inside it."], "structure": {"cell": {"a": 7.065, "b": 12.237, "c": 7.647, "beta": 107.94}, "sites": [["K", "2a", 0, 0, 0], ["K", "4g", 0, 0.3326, 0], ["Sm", "4h", 0, 0.1666, 0.5], ["Dy", "2d", 0, 0.5, 0.5], ["S", "4i", 0.2411, 0, 0.707], ["S", "8j", 0.2329, 0.336, 0.7069]], "relaxed_in": "r²SCAN+rVV10", "before_relaxation": {"source": "a calculated one from the Alexandria database", "space_group": "C2/m", "cell": {"a": 7.124, "b": 12.338, "c": 7.757, "beta": 107.83}, "sites": [["K", "2a", 0, 0, 0], ["K", "4g", 0, 0.3329, 0], ["Sm", "4h", 0, 0.1666, 0.5], ["Dy", "2d", 0, 0.5, 0.5], ["S", "4i", 0.24, 0, 0.704], ["S", "8j", 0.2321, 0.336, 0.7042]]}}, "values": {"formation_energy_eV_per_atom": -2.184, "energy_above_hull_meV_per_atom": 1, "band_gap_eV": 2.57, "gap_is_direct": false, "least_direct_gap_eV": 2.93, "density_g_per_cm3": 4.08, "volume_Å3_per_atom": 26.2, "magnetic_order_without_4f_moments": "none", "dimensions_of_bonding": 3, "is_polar": false, "nearest_neighbours_Å": {"Dy–S": 2.76, "Sm–S": 2.81, "K–S": 3.16}, "neighbours": {"K1": "6 S (4 at 3.16 and 2 at 3.21 Å) [KS₆ octahedron, angles 79 to 101°]", "K2": "6 S (2 at 3.16, 2 at 3.17 and 2 at 3.20 Å) [KS₆ octahedron, angles 79 to 100°]", "Sm": "6 S at 2.81 Å [SmS₆ octahedron, angles 85 to 94°]", "Dy": "6 S at 2.76 Å [DyS₆ octahedron, angles 87 to 93°]", "S1": "1 Dy at 2.76 Å, 2 Sm at 2.81 Å and 3 K (2 at 3.17 and 1 at 3.21 Å)", "S2": "1 Dy at 2.76 Å, 2 Sm at 2.81 Å and 3 K (2 at 3.16 and 1 at 3.20 Å)"}, "lowest_mixture_of_other_formulas": [{"formula": "KSmS2", "space_group": "R-3m", "share_of_atoms": 0.667, "formation_energy_eV_per_atom": -2.176, "structure_is_from": "the Materials Project"}, {"formula": "KDyS2", "space_group": "R-3m", "share_of_atoms": 0.333, "formation_energy_eV_per_atom": -2.206, "structure_is_from": "the Materials Project"}], "energy_above_that_mixture_meV_per_atom": 1}, "notes_on_the_results": {"notes": ["Through its 6 S, Sm shares edges with 3 Sm and 3 Dy. Through its 6 S, Dy shares edges with 6 Sm. That count leaves out K.", "No moments survive from a start with parallel spins.", "The band gap is indirect, from Γ to the zone-boundary point k = (0, 1, 0). The least direct gap lies at a point near k = (0, 0.89, 0). Here k is in the reciprocal axes of the conventional cell."], "on_the_method": {"known_error": "On compounds with a large volume per atom in our tests, it missed measured formation enthalpies by 0.06 eV per atom and volumes by 1.7% on average. Its competing phases and elements may have used any of our builds. Put on one zero, their energies agreed within 0.13 meV per atom in nine of ten, but about one magnetic run in fifty ended in another state."}}, "run_times": {"relaxation_and_ground_state": ["The learned potential PET-OMat, first guess at the structure, which DFT may not use (12 atoms): 10 s on 4 vCPUs (AMD EPYC).", "Our DFT code, r²SCAN+rVV10 single point (12 atoms, 30 k-points, spin-polarised): 40 s on 4 vCPUs (Intel Xeon).", "Our DFT code, r²SCAN+rVV10 single point (12 atoms, 135 k-points): 11 s on 16 vCPUs (Intel Xeon).", "Our DFT code, r²SCAN+rVV10 relaxation (12 atoms, 30 k-points, 5 steps): 7 s on 16 vCPUs (Intel Xeon).", "Our DFT code, r²SCAN+rVV10 single point with band energies (12 atoms, 32 k-points, bands at 77 k-points): 7 s on 16 vCPUs (Intel Xeon).", "Our DFT code, r²SCAN+rVV10 single point with band energies, 2 runs (12 atoms, 32 k-points): 24 s (bands at 17 k-points) and 25 s (bands at 18 k-points) on 4 vCPUs (Intel Xeon).", "Together these used 13 vCPU-minutes."]}}